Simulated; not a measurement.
{"formula": "Y3NiAl5", "space_group": "P-62m", "property": "electric field gradients and quadrupole couplings", "method": {"name": "r²SCAN", "program": "our DFT code", "known_error": "In our tests on 74 crystals, 83 quadrupole couplings of various elements lay typically 10% from the measured ones, and within 25% four times in five, though small ones can be far off."}, "notes": ["The gradients are for atoms at rest. Vzz is the tensor's principal value of largest size. A coupling is the size of eQVzz/h, for the isotope's tabulated quadrupole moment Q (Stone, IAEA, INDC(NDS)-0833, 2021). A site's number counts its element's sites in the structure's order.", "The gradient at Ni is less sure than the known error says. In our repeats of gradients over 0.3 × 10²¹ V/m² that passed our other checks, our DFT code's and VASP's sizes differed by over a quarter at 17 of 48 sites of Ni and 12 of 44 of Ir, against 4% of all others."], "caution": "Some of these results are doubtful; see the notes after them.", "values": {"sites": {"Y": {"Vzz_1e21_V_per_m2": -4.69, "asymmetry": 0.28}, "Ni": {"Vzz_1e21_V_per_m2": 2.06, "asymmetry": 0.0, "isotope": "61Ni", "quadrupole_coupling_size_MHz": 8.08, "highest_NQR_line_MHz": 4.04}, "Al1": {"Vzz_1e21_V_per_m2": -2.45, "asymmetry": 0.0, "Vzz_axis": "along c", "isotope": "27Al", "quadrupole_coupling_size_MHz": 8.67, "highest_NQR_line_MHz": 2.6}, "Al2": {"Vzz_1e21_V_per_m2": -1.16, "asymmetry": 0.58, "Vzz_axis": "along c", "isotope": "27Al", "quadrupole_coupling_size_MHz": 4.12, "highest_NQR_line_MHz": 1.17}}}, "structure": {"cell": {"a": 6.96, "c": 4.297}, "sites": [["Y", "3f", 0.4025, 0, 0], ["Ni", "1a", 0, 0, 0], ["Al", "2d", "1/3", "2/3", 0.5], ["Al", "3g", 0.7712, 0, 0.5]], "relaxed_in": "r²SCAN", "starting_structure": "a calculated one from the Open Quantum Materials Database"}, "ground_state": {"method": "r²SCAN", "program": "our DFT code", "energy_above_hull_meV_per_atom": 4, "magnetic_order": "none"}, "notes_on_the_results": {"notes": ["By Löwdin's projections, Al1's p orbital along the axis of Vzz holds 0.95 electrons, and the two across it 0.74 each on average; Al2's p orbital along the axis of Vzz holds 0.92 electrons, and the two across it 0.74 each on average. These counts move charge from anions to cations, so they compare only between sites with like neighbours, and to about 0.03 electron. In our tests such counts followed large changes of a gradient, but not always those of about 10%.", "At Y and Ni, a coarser mesh of k-points may change the gradient by up to a quarter, or by 0.04 × 10²¹ V/m² where it is small."]}, "run_times": {"this_property": ["Our DFT code, r²SCAN single point with electric field gradients (9 atoms, 2,736 k-points): 14 s on 16 vCPUs (AMD EPYC).", "Our DFT code, r²SCAN single point with electric field gradients (9 atoms, 1,215 k-points): 23 s on 4 vCPUs (AMD EPYC).", "Our DFT code, r²SCAN single point (9 atoms, 588 k-points): 30 s on 4 vCPUs (AMD EPYC).", "Together these used 7.3 vCPU-minutes."]}}